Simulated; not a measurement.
{"formula": "TiV2O6", "space_group": "Cm", "property": "band gap and magnetic moments under pressure", "method": {"name": "r²SCAN+U (U = 1.4 eV on Ti and 1 eV on V), from cells of slightly less and more volume with the shape and atoms relaxed, at 0 K", "program": "dft", "known_error": "In our tests of r²SCAN on nine mostly stiff crystals without moments, the gap's dE/d ln V was on average 1.0 eV from the measured one and its dE/dP 7 meV per GPa, though a soft crystal's error per GPa can be many times that, and those tests say nothing of a magnet's slopes."}, "notes": ["The remaining notes are on the crystal's structure and ground state.", "r²SCAN+U can choose the wrong magnetic order, or give one to a crystal that really has none.", "A U can give moments to a compound with one d electron that really has none, as it does the metal SrVO₃, and VO₂, whose ions really pair."], "values": {"gap_slope_with_pressure_meV_per_GPa": -9.1, "gap_slope_with_log_volume_eV": 1.26, "least_direct_gap_slope_with_log_volume_eV": 1.81, "log_moment_slope_with_log_volume": 0.4, "hydrostatic_bulk_modulus_GPa": 139}, "structure": {"cell": {"a": 9.202, "b": 3.829, "c": 5.902, "beta": 108.9}, "sites": [["Ti", "2a", 0, 0, 0], ["V", "2a", 0.077, 0, 0.5767], ["V", "2a", 0.726, 0, 0.3418], ["O", "2a", 0.176, 0, 0.8713], ["O", "2a", 0.1883, 0, 0.3442], ["O", "2a", 0.5487, 0, 0.0601], ["O", "2a", 0.59, 0, 0.5251], ["O", "2a", 0.8877, 0, 0.2372], ["O", "2a", 0.8936, 0, 0.6829]], "relaxed_in": "r²SCAN+U (U = 1.4 eV on Ti and 1 eV on V)", "starting_structure": "a calculated one from the Alexandria database"}, "ground_state": {"method": "r²SCAN+U", "program": "dft", "energy_above_hull_meV_per_atom": 91, "band_gap_eV": 1.1, "magnetic_order": "antiferromagnetic", "kind_of_order_is_decided_in_this_method": false}, "notes_on_the_results": {"notes": ["With 2% less and more volume (steps of 0.02 in ln V), and the shape and atoms relaxed, in the same magnetic order, the pressure changes by +2.93 and −2.61 GPa, which is a bulk modulus of 139 GPa. Each 1% of volume changes a by 0.49%, b by 0.22% and c by 0.19%, and the angles too.", "The r²SCAN+U gap changes by −23 meV when squeezed and by +28 meV when stretched, so dE/d ln V is 1.26 eV and dE/dP is −9.1 meV per GPa.", "The least direct gap changes by −33 meV when squeezed and by +39 meV when stretched, so its dE/d ln V is 1.81 eV and its dE/dP is −13.0 meV per GPa.", "The integral of the spin density's size, which is 0.26 μB per atom, changes by −0.79% when squeezed and by +0.79% when stretched, so d ln m/d ln V is 0.40."]}, "run_times": {"this_property": ["r²SCAN+U relaxation in a fixed cell, 9 runs (18 atoms, 240 k-points, spin-polarised): from 66 s (2 steps) to 3.4 min (7 steps) on 16 vCPUs (AMD EPYC), summing to 17 min.", "r²SCAN+U single point with band energies, 3 runs (18 atoms, 240 k-points, bands at 81 k-points, spin-polarised): 32 to 78 s each on 16 vCPUs (AMD EPYC), summing to 2.5 min.", "Together these used 5.3 vCPU-hours."]}}